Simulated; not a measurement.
{"formula": "Mg15Si", "space_group": "P-6m2", "property": "surface energy and work function", "of": {"face": "(1 0 -1 1)", "terminations": ["Mg3Si, with 4 Mg at 0.38 Å beneath it as cut", "4 Mg, with 4 Mg at 0.42 Å and 4 Mg at 2.42 Å beneath it as cut"]}, "method": {"name": "r²SCAN on a slab", "program": "dft", "known_error": "In our r²SCAN tests, work functions were 0.2 eV too low on average and up to 0.7 (37 faces of 16 crystals), and five elements' mean surface energies within 21% of measurement; compounds' are untested."}, "notes": ["The surface stress is rough: in our test on one face of a metal, it went from 0.8 to 1.9 N/m with the mesh and the thickness.", "The cut breaks 33.1 Mg–Mg (3.08 to 3.19 Å) and 5.5 Mg–Si (3.05 to 3.14 Å) bonds per nm², for the two new faces together.", "The slab's two sides differ, so its energy and stress are their means, and any pair of numbers is in the order of the terminations.", "The slab is bare and stoichiometric. A learned potential (PET-OMat) chose its cut and starting positions, from which r²SCAN relaxed it, with its middle held. A reconstruction may have been missed, and no other thickness was tried."], "structure": {"cell": {"a": 6.283, "c": 10.193}, "sites": [["Mg", "1a", 0, 0, 0], ["Mg", "2h", "1/3", "2/3", 0.2478], ["Mg", "3j", 0.5016, 0.4984, 0], ["Mg", "3k", 0.4974, 0.5026, 0.5], ["Mg", "6n", 0.8354, 0.1646, 0.2578], ["Si", "1b", 0, 0, 0.5]], "relaxed_in": "r²SCAN", "starting_structure": "a calculated one from the Alexandria database", "slab": {"atoms": 48, "thickness_A": 14.4, "surface_cell": {"a": 6.28, "b": 11.97, "gamma": 74.8}}}, "values": {"mean_surface_energy_J_per_m2": 0.68, "work_function_eV": [3.74, 3.79], "mean_tensile_surface_stress_averaged_over_directions_N_per_m": 1.1, "outer_atoms_move_out_from_slab_middle_A": [{"Si": -0.36, "Mg": 0.05}, {"Mg": 0.01}]}, "ground_state": {"method": "r²SCAN", "program": "dft", "energy_above_hull_meV_per_atom": 68, "magnetic_order": "none"}, "notes_on_the_results": {"notes": ["Another cut of this face gives 0.7 J/m², as the mean of its two sides."]}, "run_times": {"this_property": ["The learned potential PET-OMat, first guess at the structure, which DFT may not use (16 atoms): 8 s on 4 vCPUs (Intel Xeon).", "The learned potential PET-OMat, screening and relaxations of candidate slabs, 3 runs (at most 112 atoms): from 38 s (1 face) to 2.6 min (12 faces) on 16 vCPUs (AMD EPYC), summing to 4.2 min.", "r²SCAN relaxation in a fixed cell, 3 runs (cell with vacuum, 4 steps): from 16 s (16 atoms, 36 k-points) to 68 s (32 atoms, 24 k-points) on 4 vCPUs (Intel Xeon), summing to 2.3 min.", "r²SCAN relaxation in a fixed cell (48 atoms, 36 k-points, cell with vacuum, 4 steps): 6 s on one H100 GPU.", "r²SCAN single point, 3 runs (16 atoms): from 10 s (81 k-points, cell with vacuum) to 3.1 min (648 k-points) on 4 vCPUs, summing to 3.5 min.", "r²SCAN single point, 4 runs: from 12 s (16 atoms, 567 k-points) to 3.4 min (48 atoms, 45 k-points, cell with vacuum) on 16 vCPUs, summing to 4.6 min.", "r²SCAN relaxation in a fixed cell, 2 runs (cell with vacuum): 28 s (32 atoms, 24 k-points, 3 steps) and 60 s (48 atoms, 36 k-points, 4 steps) on 16 vCPUs (AMD EPYC).", "r²SCAN single point, 2 runs (cell with vacuum): 34 s (32 atoms, 54 k-points) and 84 s (48 atoms, 45 k-points) on 16 vCPUs (AMD EPYC).", "Together these used 3.7 vCPU-hours and 6 s of an H100.", "These runs were for 6 cuts of its faces together."]}}